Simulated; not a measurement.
{"formula": "YMg5Pd2", "space_group": "Immm", "property": "Bader charges", "method": {"name": "r²SCAN, with Bader's analysis of the density", "program": "our DFT code", "known_error": "In our tests on over 100 crystals, our DFT code's and VASP's mean charges of an element differed by 0.01 e in the median, and by about 0.3 e at most, in perchlorates, where our DFT code's match a calculation with all the electrons."}, "notes": ["Sites are numbered by element in the order of the structure's list, and are given only where an element's atoms differ by 0.05 e or more.", "A Bader charge is not an oxidation state: in a salt it's usually smaller, and in an alloy it also counts how the atoms share the space.", "Our own script averages the atoms' charges, and gives any maximum of the density on a bond between two like atoms of a non-metal or metalloid to those atoms.", "Electrons between the atoms, as in an electride, count as an atom's unless the density has a maximum there."], "structure": {"cell": {"a": 4.125, "b": 8.294, "c": 9.848}, "sites": [["Y", "2a", 0, 0, 0], ["Mg", "2d", 0.5, 0, 0.5], ["Mg", "8l", 0, 0.1848, 0.3392], ["Pd", "4j", 0.5, 0, 0.2257]], "relaxed_in": "r²SCAN", "starting_structure": "a calculated one from the Alexandria database"}, "values": {"mean_charges_e": {"Y": 1.68, "Mg": 1.16, "Pd": -3.74}, "charges_of_unlike_sites_e": {"Mg1": 1.02, "Mg2": 1.2}, "mean_basin_volumes_Å3": {"Y": 18.9, "Mg": 10.6, "Pd": 48.3}}, "ground_state": {"method": "r²SCAN", "program": "our DFT code", "energy_above_hull_meV_per_atom": 48, "magnetic_order": "none"}, "run_times": {"this_property": ["Our DFT code, r²SCAN single point with Bader charges (8 atoms, 576 k-points): 22 s on 4 vCPUs (AMD EPYC)."]}}